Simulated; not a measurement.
{"formula": "Sr2Ag3In", "space_group": "Cm", "property": "plasma frequency and Fermi velocity", "method": {"name": "r²SCAN", "program": "The DFT code and BoltzTraP2 26.3.1", "known_error": "In our tests on 28 metals, its plasma frequencies missed the measured ones by 13% in the median and were mostly too high, most of all in the magnets Fe and FeSn, at 1.7 and 2.6 times the measured."}, "notes": ["BoltzTraP2 interpolated the bands from 1020 irreducible k-points. The sums over the Fermi surface are at 300 K, without spin–orbit coupling. The plasma frequency is Drude's, unscreened. All electrons are taken to have one mean free path λ, which isn't calculated. Correlations that make electrons heavier are left out."], "values": {"plasma_frequency_eV": 3.29, "rms_fermi_velocity_1e5_m_per_s": 4.16, "resistivity_times_mean_free_path_1e-16_ohm_m2": 21.1, "lowest_plasma_frequency_eV": 2.61, "highest_plasma_frequency_eV": 4.18, "resistivity_times_mean_free_path_along_best_axis_1e-16_ohm_m2": 15.0, "resistivity_times_mean_free_path_along_worst_axis_1e-16_ohm_m2": 28.1}, "structure": {"cell": {"a": 11.145, "b": 4.909, "c": 7.876, "beta": 132.22}, "sites": [["Sr", "2a", 0, 0, 0], ["Sr", "2a", 0.1024, 0, 0.6024], ["Ag", "2a", 0.3858, 0, 0.1923], ["Ag", "2a", 0.3897, 0, 0.5801], ["Ag", "2a", 0.7098, 0, 0.0204], ["In", "2a", 0.7206, 0, 0.4049]], "relaxed_in": "r²SCAN", "starting_structure": "a calculated one from the Alexandria database"}, "ground_state": {"method": "r²SCAN", "program": "dft", "energy_above_hull_meV_per_atom": 30, "magnetic_order": "none"}, "notes_on_the_results": {"notes": ["The plasma frequency is 4.18 eV along b, 2.87 at 11° from c and 2.61 at 11° from the normal to the bc plane, with a root mean square of 3.29. On their own k-mesh, these sums have 0.64 states per eV and atom at the Fermi level.", "The resistivity times λ is 15.0 × 10⁻¹⁶ Ω m² along b, 24.8 at 20° from c and 28.1 at 20° from the normal to the bc plane, with a harmonic mean of 21.1."]}, "run_times": {"this_property": ["r²SCAN single point with band energies, 5 runs (6 atoms, 288 k-points): from 13 s (bands at 143 k-points) to 30 s (bands at 320 k-points) on 16 vCPUs (AMD EPYC), summing to 1.8 min.", "BoltzTraP2, band interpolation and Boltzmann transport, 3 runs (6 atoms, 4 bands): from 4 s (143 irreducible k-points) to 8 s (1,020 irreducible k-points) on 4 vCPUs (AMD EPYC), summing to 17 s.", "Together these used 30 vCPU-minutes."]}}